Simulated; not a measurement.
{"formula": "GdOF", "space_group": "R-3m", "property": "electric field gradients and quadrupole couplings", "method": {"name": "r²SCAN", "program": "dft", "known_error": "In our tests on 74 crystals, none a known magnet or with a U, 83 quadrupole couplings lay typically 10% from the measured ones, but small ones can be far off, and in four salts with nearly degenerate d orbitals Fe's Mössbauer splittings were mostly 1.6 to 3 times too large."}, "notes": ["The gradients are for atoms at rest. Vzz is the tensor's principal value of largest size. A coupling is the size of eQVzz/h, for the isotope's tabulated quadrupole moment Q (Stone, IAEA, INDC(NDS)-0833, 2021).", "Spin–orbit coupling is left out, which can move the gradients at and beside Gd. In our tests it moved some heavy elements' by next to nothing, and Bi's in Bi₂Se₃ by over half.", "The gradient at Gd is less sure than the known error says: in our tests on three metals, Gd's was 0.4 to 1.6 times the measured one.", "The gradients are those of the magnetic state, whose order, uneven filling of the orbitals or slight distortion can give a site a gradient or an asymmetry that the structure's symmetry forbids. Where it makes a site's atoms differ, the largest is given. An NQR line leaves out the hyperfine field of that order, which would split it.", "The remaining notes are on the crystal's structure and ground state.", "The gap in r²SCAN is typically 20 to 30% too narrow, by our tests.", "r²SCAN can choose the wrong magnetic order, or give one to a crystal that really has none."], "values": {"sites": {"Gd": {"Vzz_1e21_V_per_m2": 2.45, "asymmetry": 0.0, "isotope": "155Gd", "quadrupole_coupling_size_MHz": 75.3, "highest_NQR_line_MHz": 37.7}, "O": {"Vzz_1e21_V_per_m2": -0.5, "asymmetry": 0.0, "Vzz_axis": "along c (towards a neighbouring Gd)", "isotope": "17O", "quadrupole_coupling_size_MHz": 0.307, "highest_NQR_line_MHz": 0.092}, "F": {"Vzz_1e21_V_per_m2": 0.96, "asymmetry": 0.0}}}, "structure": {"cell": {"a": 3.861, "c": 19.27}, "sites": [["Gd", "6c", 0, 0, 0.2415], ["O", "6c", 0, 0, 0.1218], ["F", "6c", 0, 0, 0.3699]], "relaxed_in": "r²SCAN", "starting_structure": "a calculated one from the Materials Project"}, "ground_state": {"method": "r²SCAN", "program": "dft", "energy_above_hull_meV_per_atom": 0, "magnetic_order": "antiferromagnetic"}, "notes_on_the_results": {"notes": ["By Löwdin's projections, O's p orbital along the axis of Vzz holds 1.67 electrons, and the two across it 1.66 each on average. These counts move charge from anions to cations, so they compare only between sites with like neighbours, and to about 0.03 electron. In our tests an imbalance of under 0.2 electron followed the gradient poorly."]}, "run_times": {"this_property": ["r²SCAN single point with electric field gradients (6 atoms, 500 k-points, spin-polarised): 43 s on 4 vCPUs (AMD EPYC).", "r²SCAN single point (6 atoms, 500 k-points, spin-polarised): 47 s on 4 vCPUs (AMD EPYC).", "Together these used 6.0 vCPU-minutes."]}}